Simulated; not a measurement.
{"formula": "Li4Nb3V3Sb2O16", "space_group": "Cm", "property": "Mössbauer parameters", "of": {"nucleus": "121Sb"}, "method": {"name": "r²SCAN", "program": "dft", "known_error": "In our tests its isomer shifts missed 16 measured ones by 0.5 mm/s on average, and its quadrupole couplings missed 83 measured ones of various elements, three of them Sb's, by 10% in the median."}, "notes": ["The hyperfine field rests on the calculated magnetic order, leaves out its orbital and dipolar parts, and isn't given as a value. At Sb in Pd₂MnSb it was 15% too large (Phys. Rev. C 13, OSTI 7362589).", "The isomer shift is against InSb, from the density at the nucleus by a straight line that is fitted to measured shifts. In our tests that line put InSb itself at +0.47 mm/s, and not at zero. How well it ranks similar crystals hasn't been tested.", "Spin–orbit coupling is left out, which can move the gradients at and beside Sb. In our tests it moved some heavy elements' by next to nothing, and Bi's in Bi₂Se₃ by over half.", "The gradients are those of the magnetic state, whose order, uneven filling of the orbitals or slight distortion can give a site a gradient or an asymmetry that the structure's symmetry forbids.", "The remaining notes are on the crystal's structure and ground state.", "In our tests on oxides, the gap in r²SCAN with a U missed measured ones by 0.5 eV on average, and was about as often too wide as too narrow.", "r²SCAN+U can choose the wrong magnetic order, or give one to a crystal that really has none."], "caution": "The crystal's structure or ground state is in some doubt; see the notes after the results.", "structure": {"cell": {"a": 10.395, "b": 6.008, "c": 10.673, "beta": 90.88}, "sites": [["Li", "2a", 0, 0, 0], ["Li", "2a", 0.0014, 0, 0.498], ["Li", "2a", 0.3343, 0, 0.0902], ["Li", "2a", 0.6634, 0, 0.606], ["Nb", "2a", 0.1767, 0, 0.7658], ["Nb", "4b", 0.0974, 0.2666, 0.2692], ["V", "2a", 0.8311, 0, 0.2794], ["V", "4b", 0.4189, 0.2407, 0.7766], ["Sb", "2a", 0.3451, 0, 0.4759], ["Sb", "2a", 0.6733, 0, 0.9706], ["O", "2a", 0.0036, 0, 0.1814], ["O", "2a", 0.0069, 0, 0.6787], ["O", "2a", 0.1618, 0, 0.3866], ["O", "2a", 0.3257, 0, 0.8852], ["O", "2a", 0.4918, 0, 0.6827], ["O", "2a", 0.5059, 0, 0.1655], ["O", "2a", 0.6658, 0, 0.3957], ["O", "2a", 0.8454, 0, 0.8808], ["O", "4b", 0.0799, 0.233, 0.886], ["O", "4b", 0.2434, 0.2459, 0.1705], ["O", "4b", 0.2523, 0.239, 0.6772], ["O", "4b", 0.4292, 0.2573, 0.3859]], "relaxed_in": "r²SCAN+U (U = 1 eV on V)", "starting_structure": "a calculated one from the Materials Project"}, "values": {"sites": {"Sb1": {"isomer_shift_mm_per_s": -7.33, "quadrupole_coupling_mm_per_s": 7.92, "Vzz_1e21_V_per_m2": -18.1, "asymmetry": 0.46, "Vzz_axis": "at 55° to its shortest bond (to O)", "contact_hyperfine_field_T": null}, "Sb2": {"isomer_shift_mm_per_s": -7.62, "quadrupole_coupling_mm_per_s": 6.15, "Vzz_1e21_V_per_m2": -14.0, "asymmetry": 0.43, "Vzz_axis": "at 51° to its shortest bond (to O)", "contact_hyperfine_field_T": null}}, "mean_isomer_shift_mm_per_s": -7.47}, "ground_state": {"method": "r²SCAN+U", "program": "dft", "energy_above_hull_meV_per_atom": 134, "magnetic_order": "ferrimagnetic", "kind_of_order_is_decided_in_this_method": false}, "notes_on_the_results": {"notes": ["The parameters are for atoms at rest. They are calculated without the U, on the structure and in the magnetic order that r²SCAN+U gave. The coupling is eQVzz, for a tabulated quadrupole moment Q of −543 mb (Stone, IAEA, INDC(NDS)-0833, 2021). A site's number counts its element's sites in the structure's order.", "At Sb1 the calculation gives a contact hyperfine field of −1.3 T, counted as positive along the crystal's net spin moment.", "At Sb2 the calculation gives a contact hyperfine field of +2.9 T, counted as positive along the crystal's net spin moment.", "By Löwdin's projections, Sb1's valence shell holds 1.78 s and 1.73 p electrons, of which the p orbital along the axis of Vzz holds 0.67 electrons, and the two across it 0.53 each on average; Sb2's valence shell holds 1.79 s and 1.71 p electrons, of which the p orbital along the axis of Vzz holds 0.66 electrons, and the two across it 0.53 each on average. These counts move charge from anions to cations, so they compare only between sites with like neighbours, and to about 0.03 electron. So small an imbalance says little about the gradient. In a few test crystals an s electron was worth about −19 mm/s of shift, and a p electron +1.", "The remaining notes are on the crystal's structure and ground state.", "Started from a learned potential's guess instead, DFT relaxes the crystal into another form, with space group Cm and 12.16 Å³ per atom, which is 9 meV per atom lower, and which the energy above the hull doesn't count.", "The magnetic order is undecided, since most of the net moment is that of V spins, alone or in chains or layers, on which the other spins' couplings largely cancel, and no order was obtained that differs only in that these alternate.", "The electrons with a U may settle in several states, and this is the lowest that a search found in this cell."]}, "run_times": {"this_property": ["r²SCAN single point, 3 runs (28 atoms, spin-polarised): from 27 s (32 k-points) to 3.0 min (108 k-points) on 16 vCPUs (AMD EPYC), summing to 5.9 min.", "r²SCAN single point with electric field gradients (28 atoms, 108 k-points, spin-polarised): 1.9 min on 16 vCPUs (AMD EPYC).", "Together these used 2.1 vCPU-hours."]}}